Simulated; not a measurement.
{"series": "Exchange of hydroxide, oxide or water for C₂H₅NO₂, to give Mo(VI) with 1 × acetohydroxamate, at a net charge of q", "what_changes": "the net charge q, by protons", "about": "These values are gathered from the members' own records, and the series may have further members that aren't given here. A pair of members is compared in the methods that have both. The methods disagree on it if two put it in opposite orders, each by more than any stated margin, and it's otherwise too close to tell if one is within that margin. Signs are counted likewise. A percentage is null where the mean size is within the margin. Agreement between methods doesn't show that they're right.", "quantities": [{"quantity": "log₁₀ K of exchange, with 12 outer waters", "methods_and_checks": ["Single points in def2-TZVPD and SMD water, with any CCSD(T) in a local approximation (DLPNO) and near its basis limit, on B3LYP-D4's structures and vibrations of the lowest forms that a learned potential proposed, at 25 °C. Any CCSD(T) has ωB97M-V's outer waters. All methods share their arrangements, which scatter by about 6 kJ/mol a solute, so small differences between members may be chance. We found too few measured constants of this sort to check it. As a rough guide, this is the check of our binding constants. Against 553 binding constants that were measured, or follow from measured constants, ωB97M-V's values with 12 outer waters were 2.5 powers of ten off on average (50% of their mean size), with a mean error of +1.8.", "The local approximation can err more for a metal's oxo ions than for other species. On seven such reactions it was within 0.04 eV of canonical CCSD(T) for four, and off by 1.0, 2.2 and 2.3 powers of ten for the rest, the last being for HMnO₄'s pKa with no outer waters, which it puts at −2.0 against the canonical −4.3 (about 50% off)."], "members": [{"member": "q = 0", "note": "[MoO₂(OH)₂(H₂O)] + C₂H₅NO₂ ⇌ [MoO₂(C₂H₄NO₂)(OH)(H₂O)] + H₂O.", "ωB97M-V": 8.7, "PBE0-D3(BJ)": 7.7, "r²SCAN-D4": 9.8}, {"member": "q = −1", "note": "[MoO₃(OH)]⁻ + C₂H₅NO₂ ⇌ [MoO₃(C₂H₄NO₂)]⁻ + H₂O.", "ωB97M-V": 3.2, "PBE0-D3(BJ)": 1.4, "r²SCAN-D4": 2.5}, {"member": "q = −2", "note": "[MoO₄]²⁻ + C₂H₅NO₂ ⇌ [MoO₃(C₂H₃NO₂)]²⁻ + H₂O.", "ωB97M-V": -2.2, "PBE0-D3(BJ)": -3.8, "r²SCAN-D4": -2.1}]}, {"quantity": "log₁₀ K of exchange, with no outer waters", "methods_and_checks": ["Single points in def2-TZVPD and SMD water, with any CCSD(T) in a local approximation (DLPNO) and near its basis limit, on B3LYP-D4's structures and vibrations of the lowest forms that a learned potential proposed, at 25 °C. Each species' form was chosen by ωB97M-V, allowing for outer waters, and so needn't be its lowest without them, or in another method. We found too few measured constants of this sort to check it. As a rough guide, this is the check of our binding constants. Against 553 binding constants that were measured, or follow from measured constants, ωB97M-V's values with no outer waters were 9.3 powers of ten off on average (185% of their mean size), with a mean error of +9.3.", "The local approximation can err more for a metal's oxo ions than for other species. On seven such reactions it was within 0.04 eV of canonical CCSD(T) for four, and off by 1.0, 2.2 and 2.3 powers of ten for the rest, the last being for HMnO₄'s pKa with no outer waters, which it puts at −2.0 against the canonical −4.3 (about 50% off)."], "members": [{"member": "q = 0", "note": "[MoO₂(OH)₂(H₂O)] + C₂H₅NO₂ ⇌ [MoO₂(C₂H₄NO₂)(OH)(H₂O)] + H₂O.", "ωB97M-V": 6.4, "PBE0-D3(BJ)": 6.1, "r²SCAN-D4": 7.2, "LC-ωPBE-D3(BJ)": 6.7}, {"member": "q = −1", "note": "[MoO₃(OH)]⁻ + C₂H₅NO₂ ⇌ [MoO₃(C₂H₄NO₂)]⁻ + H₂O.", "ωB97M-V": 2.1, "PBE0-D3(BJ)": 2.0, "r²SCAN-D4": 3.1, "LC-ωPBE-D3(BJ)": 2.1}, {"member": "q = −2", "note": "[MoO₄]²⁻ + C₂H₅NO₂ ⇌ [MoO₃(C₂H₃NO₂)]²⁻ + H₂O.", "ωB97M-V": 0.3, "PBE0-D3(BJ)": -0.6, "r²SCAN-D4": 1.1, "LC-ωPBE-D3(BJ)": -1.0}]}, {"quantity": "the product's shortest bond from the centre to that ligand, in Å", "methods_and_checks": ["B3LYP-D4 in C-PCM water, with no outer waters. Each species' form was chosen by ωB97M-V, allowing for outer waters, and so needn't be its lowest without them, or in another method."], "members": [{"member": "q = 0", "note": "In [MoO₂(C₂H₄NO₂)(OH)(H₂O)].", "B3LYP-D4": 2.035}, {"member": "q = −1", "note": "In [MoO₃(C₂H₄NO₂)]⁻.", "B3LYP-D4": 2.065}, {"member": "q = −2", "note": "In [MoO₃(C₂H₃NO₂)]²⁻.", "B3LYP-D4": 2.025}]}]}